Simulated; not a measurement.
{"formula": "Y2Fe14B", "space_group": "P4_2/mnm", "property": "magnetocrystalline anisotropy and orbital moments", "method": {"name": "r²SCAN with spin–orbit coupling, in the projected form, by second variation, summed by tetrahedra, without the spins' canting", "program": "dft", "known_error": "On 20 ferromagnetic metals in our tests, given their measured structures and orders, it had the measured easy direction for 16 and the anisotropy constant within a factor of two for 10, but another order can reverse its sign. r²SCAN has no unique form for spins that can tilt. On 60 random magnets with small cells, in the DFT code but with smearing, older PAW data and coarser k-meshes, the spin–orbit part in its multicollinear form, which we trust less, differed from the projected form's by a median of 21%, and had the other sign for 6."}, "notes": ["The anisotropy field is 2K/M, the magnetic hardness is √(K/μ₀M²), and the bound on the energy product is for a coercivity as large as that field.", "The anisotropy is for 0 K, and includes the dipolar energy. We haven't tested the orbital moments against measurements.", "An element's sites are numbered as they come in the structure.", "The remaining notes are on the crystal's structure and ground state.", "r²SCAN can give a metal moments that are too large, or that the real one lacks, and can choose the wrong order."], "values": {"anisotropy_constant_MJ_per_m3": 0.12, "anisotropy_energy_meV_per_magnetic_atom": 0.012, "easy_axis": "c", "direction_is_clear_of_the_k_point_error": true, "anisotropy_field_T": 0.17, "magnetic_hardness_parameter": 0.23, "bound_on_the_energy_product_kJ_per_m3": 210, "spin_magnetisation_T": 1.69, "orbital_moments_μB": {"spins along c": {"Y1": -0.007, "Y2": -0.006, "Fe1": 0.04, "Fe2": 0.037, "Fe3": 0.041, "Fe4": 0.042, "Fe5": 0.039, "Fe6": 0.041}, "spins along a": {"Y1": -0.009, "Y2": -0.007, "Fe1": 0.045, "Fe2": 0.037, "Fe3": 0.043, "Fe4": 0.042, "Fe5": 0.038, "Fe6": 0.038}}}, "measured": ["Measured: magnetic anisotropy constant 1.1 MJ/m³ (300 K, K1).", "Measured: magnetic anisotropy constant 1.1 MJ/m³ (298 K, effective K1).", "Measured: magnetic anisotropy constant 1.1 MJ/m³ (tetragonal).", "Measured: saturation magnetisation 1.41 T (300 K).", "Measured: saturation magnetisation 1.38 T (tetragonal R2Fe14B, 293 K)."], "structure": {"cell": {"a": 8.73, "c": 11.988}, "sites": [["Y", "4f", 0.1435, 0.1435, 0], ["Y", "4g", 0.2667, 0.7333, 0], ["Fe", "4c", 0, 0.5, 0], ["Fe", "4e", 0, 0, 0.383], ["Fe", "8j", 0.1835, 0.1835, 0.2539], ["Fe", "8j", 0.4022, 0.4022, 0.2993], ["Fe", "16k", 0.0357, 0.6397, 0.1752], ["Fe", "16k", 0.0656, 0.7264, 0.3718], ["B", "4f", 0.3765, 0.3765, 0]], "relaxed_in": "r²SCAN", "starting_structure": "a measured one from the Crystallography Open Database"}, "ground_state": {"method": "r²SCAN", "program": "dft", "energy_above_hull_meV_per_atom": 0, "magnetic_order": "ferromagnetic"}, "notes_on_the_results": {"notes": ["Spin–orbit coupling is added to the collinear state by second variation. In r²SCAN the spin moments within atomic spheres are Y1 −0.35, Y2 −0.39, Fe1 2.76, Fe2 2.30, Fe3 2.96, Fe4 2.63, Fe5 2.66, Fe6 2.51, B −0.24 μB. The magnetic atoms are taken to be those of Fe1, Fe2, Fe3, Fe4, Fe5 and Fe6.", "The easy axis is c. Spins at right angles to it, along a, cost 0.0119 meV per magnetic atom more, so K = 0.117 MJ/m³, to within about 0.003 from the k-points and how they are summed.", "In meV per magnetic atom, the energy along a less that along c is made of +0.040 from spin–orbit coupling in second variation with smearing, +0.001 from removing the smearing and −0.029 from the dipolar fields between the atoms (without a sample's shape). Half the change in each element's spin–orbit energy is Y +0.005, Fe +0.034, B +0.000. That splits what two elements cause together equally between them, and would add up to the first part if second order were exact.", "Orbital moments are means over a site's atoms, projected on orthogonalised (Löwdin) atomic orbitals, in second variation, and positive where parallel to the atom's spin.", "The dipolar part is summed over the spin density of the run without spin–orbit coupling. It leaves out each atom's field on itself, taking an atom to be all the points that lie nearest to it.", "In its projected form, r²SCAN sees the spin density only along the direction that is being tested, so a tilt of the spins away from that direction has no exchange field. Symmetry lets the spins cant when they lie along some of these directions. The projected form leaves out the energy of that canting, which can exceed the whole anisotropy, and reverse its sign.", "The finest k-mesh has 432 points. The directions' energies are summed on it by tetrahedra, which have no smearing but converge more slowly with the k-mesh. The density, the spin and orbital moments and the elements' shares have a Gaussian smearing of 0.1 eV. The PAW data and the cutoff, of 561 eV, are the defaults of the DFT code."]}, "run_times": {"this_property": ["r²SCAN single point (68 atoms, 54 k-points, spin-polarised): 71 s on 16 vCPUs (Intel Xeon).", "NumPy and SciPy, dipolar sum over the spin density: 58 s on 16 vCPUs (Intel Xeon).", "r²SCAN single point with force-theorem magnetic anisotropy, continued from the converged state (68 atoms, 54 k-points, 432-point k-mesh for the non-self-consistent bands, spin-polarised): 23 min on 16 vCPUs (Intel Xeon).", "Together these used 6.8 vCPU-hours."]}}